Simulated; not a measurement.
{"series": "Ni through openings in monolayer 1H-TaS₂", "what_changes": "the opening", "about": "These values are gathered from the members' own records, and the series may have further members that aren't given here. A pair of members is compared in the methods that have both. The methods disagree on it if two put it in opposite orders, each by more than any stated margin, and it's otherwise too close to tell if one is within that margin. Signs are counted likewise. A percentage is null where the mean size is within the margin. Agreement between methods doesn't show that they're right.", "quantities": [{"quantity": "the barrier for one neutral atom to pass through, from where it lands on the upper face (0 where it falls into the opening; a low one can hide a deep trap, as it leaves out the energy to get away), in eV", "methods_and_checks": ["Plane-wave PAW DFT in our DFT code, on a neutral, free-standing sheet. r²SCAN+rVV10 (in TaS₂ and NbS₂, rev-vdW-DF2) relaxed the minima and paths, which the learned potential PET-MAD-S 1.6 proposed, and the other functionals are single points at its structures. The barriers are unchecked, as we found no measured one for a metal's passage through a known opening. Against related measurements, mostly on supported sheets or bulk crystals, r²SCAN+rVV10 missed two of our marks. Taking a top under the free atom's energy plus 0.3 eV as passable, it gave 4 of 5 reported outcomes (3 of them inferred with DFT's help), but not the only one that was blocked, Au at bilayer silica. For K on graphene it gave a binding 46% (0.46 eV) stronger, and a height just over 7% lower, than those on graphite, against marks of 25% and 7%. It met our marks on 6 bond lengths in graphene's holes (1.2% off on average; 4 are EXAFS fits of N-doped carbon powders) and on adatoms' sites and magnetism (5 of 6 right, but not Co's site). The search can miss a lower path or minimum. A second one, with other random starts and twice the effort, moved 5 of 58 random cases' barriers by over 0.1 eV: one down by 0.4 eV (53%), and four up by 8 to 14%. Another learned potential led DFT to a barrier over 0.1 eV lower in 2 of 27 (by 4 to 5%), and to such a deeper minimum in 1 of 28 (by 7% of its binding). Cells about twice as large moved 10 barriers by 0.05 eV on average (1.5% of their mean, but 45% of the smallest), and their binding energies by up to 7%, though the cases that depend most on the k-mesh weren't among them. In 4 cases VASP, on the same structures, differed by up to 0.02 eV in the barrier (at most 8%) and up to 0.13 eV in the binding energy (29% of that one)."], "members": [{"member": "O in place of one S of the upper face", "rev-vdW-DF2": 1.99, "r²SCAN+rVV10": 2.17, "RPBE": 1.88}, {"member": "no defect", "note": "In rev-vdW-DF2 the cell's moment is 0 μB at the upper landing and 1 at the top, so the barrier assumes that the spin changes freely on the way.", "rev-vdW-DF2": 2.66, "r²SCAN+rVV10": 2.83, "RPBE": 2.83}, {"member": "one S vacancy in the upper face", "rev-vdW-DF2": 1.85, "r²SCAN+rVV10": 1.69, "RPBE": 2.03}, {"member": "one Ta vacancy", "note": "In rev-vdW-DF2 the opening holds the atom 3.1 eV more tightly than the perfect sheet does, so getting away costs more than passing.", "rev-vdW-DF2": 0.16, "r²SCAN+rVV10": 0.27, "RPBE": 0.17}, {"member": "two S vacancies, one in each face and as close as they can be", "rev-vdW-DF2": 0.85, "r²SCAN+rVV10": 0.81, "RPBE": 1.06}], "agreement": {"margin": 0.1, "all methods": {"on_each_member's_sign": {"agree": 5, "disagree": 0}, "on_each_pair's_order": {"agree": 9, "disagree": 1}}, "r²SCAN+rVV10 against rev-vdW-DF2": {"on_each_member's_sign": {"agree": 5, "disagree": 0}, "on_each_pair's_order": {"agree": 10, "disagree": 0}, "mean_difference": 0.052, "mean_absolute_difference_as_percent_of_the_mean_size": 8.8, "mean_absolute_difference_in_changes_between_members_as_percent_of_their_mean_size": 14.5}, "RPBE against rev-vdW-DF2": {"on_each_member's_sign": {"agree": 5, "disagree": 0}, "on_each_pair's_order": {"agree": 9, "disagree": 1}, "mean_difference": 0.092, "mean_absolute_difference_as_percent_of_the_mean_size": 9.1, "mean_absolute_difference_in_changes_between_members_as_percent_of_their_mean_size": 13.2}}}, {"quantity": "the atom's binding energy in the deepest minimum that was found at the opening with the sheet's atoms in their places, from the free atom (positive where it binds), in eV", "methods_and_checks": ["Plane-wave PAW DFT in our DFT code, on a neutral, free-standing sheet. r²SCAN+rVV10 (in TaS₂ and NbS₂, rev-vdW-DF2) relaxed the minima and paths, which the learned potential PET-MAD-S 1.6 proposed, and the other functionals are single points at its structures. The barriers are unchecked, as we found no measured one for a metal's passage through a known opening. Against related measurements, mostly on supported sheets or bulk crystals, r²SCAN+rVV10 missed two of our marks. Taking a top under the free atom's energy plus 0.3 eV as passable, it gave 4 of 5 reported outcomes (3 of them inferred with DFT's help), but not the only one that was blocked, Au at bilayer silica. For K on graphene it gave a binding 46% (0.46 eV) stronger, and a height just over 7% lower, than those on graphite, against marks of 25% and 7%. It met our marks on 6 bond lengths in graphene's holes (1.2% off on average; 4 are EXAFS fits of N-doped carbon powders) and on adatoms' sites and magnetism (5 of 6 right, but not Co's site). The search can miss a lower path or minimum. A second one, with other random starts and twice the effort, moved 5 of 58 random cases' barriers by over 0.1 eV: one down by 0.4 eV (53%), and four up by 8 to 14%. Another learned potential led DFT to a barrier over 0.1 eV lower in 2 of 27 (by 4 to 5%), and to such a deeper minimum in 1 of 28 (by 7% of its binding). Cells about twice as large moved 10 barriers by 0.05 eV on average (1.5% of their mean, but 45% of the smallest), and their binding energies by up to 7%, though the cases that depend most on the k-mesh weren't among them. In 4 cases VASP, on the same structures, differed by up to 0.02 eV in the barrier (at most 8%) and up to 0.13 eV in the binding energy (29% of that one)."], "members": [{"member": "O in place of one S of the upper face", "rev-vdW-DF2": 4.46, "r²SCAN+rVV10": 4.27, "RPBE": 3.65}, {"member": "no defect", "rev-vdW-DF2": 4.31, "r²SCAN+rVV10": 4.0, "RPBE": 3.45}, {"member": "one S vacancy in the upper face", "rev-vdW-DF2": 4.44, "r²SCAN+rVV10": 4.36, "RPBE": 3.6}, {"member": "one Ta vacancy", "rev-vdW-DF2": 7.43, "r²SCAN+rVV10": 7.53, "RPBE": 6.7}, {"member": "two S vacancies, one in each face and as close as they can be", "rev-vdW-DF2": 5.07, "r²SCAN+rVV10": 4.81, "RPBE": 4.19}], "agreement": {"margin": 0.1, "all methods": {"on_each_member's_sign": {"agree": 5, "disagree": 0}, "on_each_pair's_order": {"agree": 9, "disagree": 0, "too_close_to_tell": 1}}, "r²SCAN+rVV10 against rev-vdW-DF2": {"on_each_member's_sign": {"agree": 5, "disagree": 0}, "on_each_pair's_order": {"agree": 9, "disagree": 0, "too_close_to_tell": 1}, "mean_difference": -0.148, "mean_absolute_difference_as_percent_of_the_mean_size": 3.7, "mean_absolute_difference_in_changes_between_members_as_percent_of_their_mean_size": 14.6}, "RPBE against rev-vdW-DF2": {"on_each_member's_sign": {"agree": 5, "disagree": 0}, "on_each_pair's_order": {"agree": 9, "disagree": 0, "too_close_to_tell": 1}, "mean_difference": -0.824, "mean_absolute_difference_as_percent_of_the_mean_size": 16.0, "mean_absolute_difference_in_changes_between_members_as_percent_of_their_mean_size": 5.1}}}]}